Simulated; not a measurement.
{"formula": "Ba5Mn3O12Cl", "space_group": "P6_3/m", "property": "Bader charges", "method": {"name": "r²SCAN+U (U = 1.7 eV on Mn), with Bader's analysis of the density", "program": "our DFT code", "known_error": "In our tests on over 100 crystals, our DFT code's and VASP's mean charges of an element differed by 0.01 e in the median, and by about 0.3 e at most, in perchlorates, where our DFT code's match a calculation with all the electrons."}, "notes": ["A Bader charge is not an oxidation state: in a salt it's usually smaller, and in an alloy it also counts how the atoms share the space.", "Our own script averages the atoms' charges, and gives any maximum of the density on a bond between two like atoms of a non-metal or metalloid to those atoms.", "The remaining notes are on the crystal's structure and ground state.", "In our tests on oxides, the gap in r²SCAN with a U missed measured ones by 0.5 eV on average, and was about as often too wide as too narrow.", "r²SCAN+U can choose the wrong magnetic order, or give one to a crystal that really has none."], "caution": "The crystal's structure or ground state is in some doubt; see the notes after the results.", "values": {"mean_charges_e": {"Ba": 1.64, "Mn": 1.95, "Cl": -0.82, "O": -1.1}, "mean_basin_volumes_Å3": {"Ba": 24.3, "Mn": 7.9, "Cl": 29.6, "O": 16.3}}, "structure": {"cell": {"a": 10.504, "c": 7.755}, "sites": [["Ba", "4f", "1/3", "2/3", 0.0008], ["Ba", "6h", 0.2585, 0.0116, 0.25], ["Mn", "6h", 0.0348, 0.6298, 0.25], ["Cl", "2b", 0, 0, 0], ["O", "6h", 0.1233, 0.5316, 0.25], ["O", "6h", 0.4785, 0.3282, 0.25], ["O", "12i", 0.0977, 0.7404, 0.0758]], "relaxed_in": "r²SCAN+U (U = 1.7 eV on Mn)", "starting_structure": "a calculated one from the Materials Project"}, "ground_state": {"method": "r²SCAN+U", "program": "our DFT code", "energy_above_hull_meV_per_atom": 0, "magnetic_order": "ferrimagnetic", "kind_of_order_is_decided_in_this_method": false}, "notes_on_the_results": {"notes": ["The remaining notes are on the crystal's structure and ground state.", "The magnetic order is undecided, since the lowest states are too close to rank with confidence."]}, "run_times": {"this_property": ["Our DFT code, r²SCAN+U single point with Bader charges (42 atoms, 80 k-points, spin-polarised): 6.4 min on 16 vCPUs (AMD EPYC)."]}}